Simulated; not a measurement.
{"formula": "C7H5AlCl2O2", "space_group": "P-1", "property": "electric field gradients and quadrupole couplings", "method": {"name": "r²SCAN+rVV10", "program": "dft", "known_error": "In our tests on 74 crystals, 83 quadrupole couplings of various elements lay typically 10% from the measured ones, and within 25% four times in five, though small ones can be far off."}, "notes": ["The gradients are for atoms at rest. Vzz is the tensor's principal value of largest size. A coupling is the size of eQVzz/h, for the isotope's tabulated quadrupole moment Q (Stone, IAEA, INDC(NDS)-0833, 2021). A site's number counts its element's sites in the structure's order.", "Our tests had no ²H. Where water or a CH₃, NH₃ or NH₄ group turns, a measured coupling is an average, and can be far smaller.", "The remaining notes are on the crystal's structure and ground state.", "In a crystal of molecules, the gap in r²SCAN+rVV10 was typically 35 to 45% narrower than by G₀W₀ in our tests."], "caution": "Some of these results are doubtful; see the notes after them.", "structure": {"cell": {"a": 7.18, "b": 8.484, "c": 8.622, "alpha": 111.07, "beta": 111.26, "gamma": 96.46}, "sites": [["Al", "2i", 0.048, 0.2712, 0.1293], ["H", "2i", 0.2303, 0.7475, 0.37], ["H", "2i", 0.2057, 0.2843, 0.5374], ["H", "2i", 0.4043, 0.8024, 0.6973], ["H", "2i", 0.3843, 0.3399, 0.8651], ["H", "2i", 0.4831, 0.1019, 0.9449], ["C", "2i", 0.1036, 0.9796, 0.2413], ["C", "2i", 0.2079, 0.0126, 0.4341], ["C", "2i", 0.264, 0.8763, 0.4788], ["C", "2i", 0.2507, 0.18, 0.5732], ["C", "2i", 0.3621, 0.908, 0.6624], ["C", "2i", 0.3501, 0.2109, 0.7564], ["C", "2i", 0.4052, 0.0751, 0.8006], ["O", "2i", 0.0703, 0.8278, 0.1168], ["O", "2i", 0.0447, 0.1006, 0.1992], ["Cl", "2i", 0.1406, 0.5781, 0.7863], ["Cl", "2i", 0.3583, 0.4147, 0.2276]], "relaxed_in": "r²SCAN+rVV10", "starting_structure": "a measured one from the Crystallography Open Database"}, "values": {"sites": {"Al": {"Vzz_1e21_V_per_m2": 1.43, "asymmetry": 0.43, "isotope": "27Al", "quadrupole_coupling_size_MHz": 5.06, "highest_NQR_line_MHz": 1.47}, "H1": {"Vzz_1e21_V_per_m2": 2.84, "asymmetry": 0.05, "isotope": "2H", "quadrupole_coupling_size_MHz": 0.196, "highest_NQR_line_MHz": 0.149}, "H2": {"Vzz_1e21_V_per_m2": 2.87, "asymmetry": 0.06, "isotope": "2H", "quadrupole_coupling_size_MHz": 0.198, "highest_NQR_line_MHz": 0.151}, "H3": {"Vzz_1e21_V_per_m2": 2.82, "asymmetry": 0.07, "isotope": "2H", "quadrupole_coupling_size_MHz": 0.195, "highest_NQR_line_MHz": 0.149}, "H4": {"Vzz_1e21_V_per_m2": 2.87, "asymmetry": 0.06, "isotope": "2H", "quadrupole_coupling_size_MHz": 0.198, "highest_NQR_line_MHz": 0.152}, "H5": {"Vzz_1e21_V_per_m2": 2.87, "asymmetry": 0.04, "isotope": "2H", "quadrupole_coupling_size_MHz": 0.198, "highest_NQR_line_MHz": 0.151}, "C1": {"Vzz_1e21_V_per_m2": 3.85, "asymmetry": 0.97}, "C2": {"Vzz_1e21_V_per_m2": -1.84, "asymmetry": 0.86}, "C3": {"Vzz_1e21_V_per_m2": 3.68, "asymmetry": 0.18}, "C4": {"Vzz_1e21_V_per_m2": 3.58, "asymmetry": 0.16}, "C5": {"Vzz_1e21_V_per_m2": 3.17, "asymmetry": 0.05}, "C6": {"Vzz_1e21_V_per_m2": 3.22, "asymmetry": 0.04}, "C7": {"Vzz_1e21_V_per_m2": 3.67, "asymmetry": 0.11}, "O1": {"Vzz_1e21_V_per_m2": 12.1, "asymmetry": 0.92, "isotope": "17O", "quadrupole_coupling_size_MHz": 7.5, "highest_NQR_line_MHz": 2.01}, "O2": {"Vzz_1e21_V_per_m2": 13.4, "asymmetry": 0.96, "isotope": "17O", "quadrupole_coupling_size_MHz": 8.31, "highest_NQR_line_MHz": 2.21}, "Cl1": {"Vzz_1e21_V_per_m2": 11.7, "asymmetry": 0.03, "Vzz_axis": "towards a neighbouring Al", "isotope": "35Cl", "quadrupole_coupling_size_MHz": 23.1, "highest_NQR_line_MHz": 11.5}, "Cl2": {"Vzz_1e21_V_per_m2": 11.3, "asymmetry": 0.05, "Vzz_axis": "towards a neighbouring Al", "isotope": "35Cl", "quadrupole_coupling_size_MHz": 22.4, "highest_NQR_line_MHz": 11.2}}}, "ground_state": {"method": "r²SCAN+rVV10", "program": "dft", "energy_above_hull_meV_per_atom": 166, "magnetic_order": "none"}, "notes_on_the_results": {"notes": ["By Löwdin's projections, Cl1's p orbital along the axis of Vzz holds 1.70 electrons, and the two across it 1.90 each on average; Cl2's p orbital along the axis of Vzz holds 1.70 electrons, and the two across it 1.90 each on average. These counts move charge from anions to cations, so they compare only between sites with like neighbours, and to about 0.03 electron. In our tests an imbalance of under 0.2 electron followed the gradient poorly.", "Where the asymmetry is near 1, Vzz's sign and axis say little."]}, "run_times": {"this_property": ["r²SCAN+rVV10 single point with electric field gradients (34 atoms, 96 k-points): 18 s on 16 vCPUs (AMD EPYC).", "r²SCAN+rVV10 single point (34 atoms, 96 k-points): 25 s on 16 vCPUs (AMD EPYC).", "Together these used 11 vCPU-minutes."]}}